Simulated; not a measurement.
{"title": "Diffusion of K through Cu, by vacancies", "series": ["Guests in Cu, on the host's site", "K in elemental metals, on the host's site"], "method": "Plane-wave PAW DFT in our DFT code, in a neutral periodic cell of the ideal crystal, of fixed size, at 0 K, with no zero-point energy or spin–orbit coupling. The learned potential PET-MAD-S 1.6 proposed starting structures, and gives none of the values. r²SCAN relaxed them with quicker settings: a 2×2×2 k-mesh, a smearing of 0.2 eV, coarser grids, larger cores for a host's late metals, and plane waves that fade out around 390 eV. r²SCAN's energies are single points at those structures, on a 6×6×6 mesh (interpolated from a coarser one) with that cutoff at 450 eV and a search for lower electronic and magnetic states, and are extrapolated from a smearing of 0.1 eV to none. PBEsol, RPBE and optB86b-vdW gave single points on the coarse mesh, with spin only where r²SCAN has moments and with those structures stretched to each one's own lattice, and take r²SCAN's correction for the mesh.", "search": "The potential found 3 forms and tried 16 paths between them. r²SCAN then made 4 relaxations, screened the saddles that could matter by single points, and made 1 climbing-image elastic band, from bent starts. No saddle's vibrations were calculated. The search allows one vacancy, within 4.6 Å of the guest, and at most one host atom on a wrong site, so it leaves out clusters of vacancies. This is diffusion through the perfect lattice, while in a real film grain boundaries are often much faster.", "definitions": "The migration barrier is the highest saddle of the lowest path found on which the guest can travel without end, over the defect's lowest form. The pair has to travel as a whole, so the vacancy must also get round the guest, or leave it and come back. A binding energy is positive where the two attract. The activation energies are the highest saddle over the lone guest on its site, with and without the cost of making the vacancy, and hold at low temperature while few guests are paired. But where a vacancy costs less than the binding energy, most guests on these sites are paired in equilibrium, so the one with equilibrium vacancies counts from the pair, and equals the migration barrier. Clusters aren't allowed for. A guest that prefers another sort of site has to pay that difference too. A removed host atom joins the host. A relaxation volume is by how much the defect would swell a free crystal, and directions are on the conventional cell's three axes.", "known_errors": "Against measurements, the main method's activation energies were 7% off on average (0.23 eV, and at worst 32% too low, for Pt in Pt) for self-diffusion in 9 metals, and 6% off on average (0.22 eV, and at worst 17% too high, for Al in Zr) for 14 solutes in Ni, W, Ti and Zr. Differences between guests in one host were off by 0.28 eV, which is 74% of their mean size, and 10 of the 11 over 0.3 eV had the right sign. That misses our mark for the differences. The barrier wasn't checked apart from the other terms. In tests, a final mesh 1.6 times as dense moved 9 barriers by 0.01 eV on average (0.4% of their size, and 0.03 eV at most), and 21 vacancies' formation energies by 0.03 eV on average (1.4% of their size, and 0.13 eV at most). Cells of twice the size moved 14 barriers by 0.09 eV on average (3.0% of their size, and 0.39 eV at most), and 12 vacancies' formation energies by 0.07 eV on average (2.3% of their size, and 0.29 eV at most). VASP in our DFT code's place moved 7 barriers by 0.01 eV on average (0.3% of their size, and 0.02 eV at most), and 4 vacancies' formation energies by 0.01 eV on average (0.3% of their size, and 0.02 eV at most). The search can miss a lower path or form. Of 53 routes that a test searched again, twice as hard and with other potentials, 4 ended with a saddle or a resting form over 0.1 eV lower, and 2 with one that much higher, by up to 23% of the barrier. Binding energies are less sure in proportion. The denser mesh moved 7 of them by 0.03 eV on average (9% of their size, and 0.06 eV at most), and the larger cells moved 10 by 0.04 eV (10%, and 0.14 eV at most).", "doubts": ["Some of these results are doubtful; see the notes after them."], "host": {"name": "Cu", "structure": "face-centred cubic", "space_group": "Fm-3m (225)", "r²SCAN lattice constants, Å": [3.576, 3.576, 3.576], "r²SCAN bulk modulus, GPa": 162, "supercell": "108 sites, at least 10.73 Å from their images"}, "values": {"migration barrier, eV": {"r²SCAN": 1.24, "PBEsol": 1.23, "RPBE": 1.06, "optB86b-vdW": 1.12}, "vacancy's formation energy, eV": {"r²SCAN": 1.16, "PBEsol": 1.25, "RPBE": 0.96, "optB86b-vdW": 1.14}, "activation energy with equilibrium vacancies, eV": {"r²SCAN": 1.24, "PBEsol": 1.36, "RPBE": 1.06, "optB86b-vdW": 1.21}, "binding energy of the lowest pair, eV": {"r²SCAN": 1.16, "PBEsol": 1.12, "RPBE": 1.02, "optB86b-vdW": 1.05}, "activation energy at a fixed concentration of vacancies, eV": {"r²SCAN": 0.08, "PBEsol": 0.11, "RPBE": 0.04, "optB86b-vdW": 0.07}, "r²SCAN binding energy of a pair 4.38 Å apart, partly with the quicker settings, eV": 0.0, "the path's highest hop that moves the guest": {"in which": "an atom of Cu moves 2.34 Å and the guest moves 1.24 Å", "its top over the lowest pair, eV": {"r²SCAN": 1.24, "PBEsol": 1.23, "RPBE": 1.06, "optB86b-vdW": 1.12}}, "directions": "That barrier is for travel in all three dimensions.", "agreement": "r²SCAN, PBEsol, RPBE and optB86b-vdW put the migration barrier from 1.06 to 1.24 eV, a spread of 15% of r²SCAN's value."}, "rates": {"about": "Each is log₁₀ of a rate in s⁻¹, as ν exp(−E/kT) with that functional's energy. ν is 3.9 THz, the frequency in a sine-shaped well of the limiting hop's r²SCAN height, length and mass. That leaves out the entropy and the number of equivalent hops, which can add two or more decades, and an error of 0.1 eV is 0.75 decades at 400 °C.", "one pair's passages over the highest saddle": {"100 °C": {"r²SCAN": -4.2, "PBEsol": -4.1, "RPBE": -1.7, "optB86b-vdW": -2.5}, "400 °C": {"r²SCAN": 3.3, "PBEsol": 3.4, "RPBE": 4.7, "optB86b-vdW": 4.2}, "800 °C": {"r²SCAN": 6.7, "PBEsol": 6.8, "RPBE": 7.6, "optB86b-vdW": 7.3}}, "one guest atom's, with equilibrium vacancies": {"100 °C": {"r²SCAN": -4.2, "PBEsol": -5.8, "RPBE": -1.7, "optB86b-vdW": -3.8}, "400 °C": {"r²SCAN": 3.3, "PBEsol": 2.4, "RPBE": 4.7, "optB86b-vdW": 3.5}, "800 °C": {"r²SCAN": 6.7, "PBEsol": 6.2, "RPBE": 7.6, "optB86b-vdW": 6.9}}}, "the lowest form, in r²SCAN": {"form": "The guest lies off the sites, 1.26 Å from the nearest. Empty sites: Cu (1.3 Å from the guest), Cu (1.3 Å from the guest).", "guest's nearest atoms' distances, Å": {"Cu": [2.54, 2.54, 2.54, 2.54, 2.9, 2.9, 2.9, 2.9]}, "guest's Bader charge, e": 0.6, "guest's Bader volume, Å³": 14.1, "guest's moment, μB": 0.0, "relaxation volume, Å³": 12.7, "atoms around the guest (x y z from it, Å)": "Cu 1.04 2.07 -1.04; Cu -1.04 2.07 1.04; Cu 1.04 -2.07 -1.04; Cu -1.04 -2.07 1.04; Cu 2.74 0.00 -0.95; Cu 0.95 0.00 -2.74; Cu -0.95 0.00 2.74; Cu -2.74 0.00 0.95; Cu 2.67 1.79 0.86; Cu 0.86 1.79 2.67; Cu 2.67 -1.79 0.86; Cu -0.86 1.79 -2.67; Cu 0.86 -1.79 2.67; Cu -2.67 1.79 -0.86; Cu -0.86 -1.79 -2.67; Cu -2.67 -1.79 -0.86"}, "the highest saddle, in r²SCAN": {"on a hop in which": "an atom of Cu moves 2.34 Å and the guest moves 1.24 Å", "guest's nearest atoms' distances, Å": {"Cu": [2.62, 2.62, 2.64, 2.68, 2.7, 2.73, 2.79, 2.79, 2.81, 2.83, 2.83, 2.88, 3.33]}, "guest's Bader charge, e": 0.56, "guest's Bader volume, Å³": 13.1, "guest's moment, μB": 0.0, "relaxation volume, Å³": 14.5, "atoms around the guest (x y z from it, Å)": "Cu 1.72 -1.96 -0.26; Cu -0.28 -1.94 1.74; Cu 1.72 1.99 -0.17; Cu -0.32 2.00 1.75; Cu 1.68 0.04 -2.11; Cu -2.15 0.03 1.69; Cu -0.20 -1.84 -2.08; Cu -2.09 -1.85 -0.20; Cu -0.19 1.89 -2.06; Cu -2.09 1.90 -0.20; Cu 1.63 0.65 2.22; Cu -2.04 0.03 -2.04; Cu 3.32 0.05 -0.16; Cu -0.34 0.01 3.40"}, "path": {"about": "Energies here are r²SCAN's with the quicker settings, over form A, which is the lowest with the final ones. These hops can be repeated without end, and each round advances the guest by 1.26 Å along [1 -1 0] on average.", "forms": {"A": {"energy, eV": 0.0, "form": "The guest lies off the sites, 1.26 Å from the nearest. Empty sites: Cu (1.3 Å from the guest), Cu (1.3 Å from the guest)."}, "B": {"energy, eV": 1.16, "form": "The guest is on a site of Cu, 0.03 Å from its centre. Empty site: Cu (4.4 Å from the guest)."}}, "hops": [{"from": "A", "to": "B", "in which": "an atom of Cu moves 2.34 Å and the guest moves 1.24 Å", "top, eV": 1.29}, {"from": "B", "to": "A", "in which": "an atom of Cu moves 2.34 Å and the guest moves 1.24 Å", "top, eV": 1.29}]}, "notes_on_the_results": {"doubts": ["In r²SCAN the guest binds a vacancy by more than one costs, so in equilibrium most guests would be paired, and its activation energy with equilibrium vacancies counts from the pair. Clusters with more vacancies weren't tried."]}, "run_times": ["r²SCAN relaxation of the perfect supercell, in our DFT code (108 atoms): 44 s on 16 vCPUs (AMD EPYC).", "r²SCAN single points at the full cutoff, on the fine mesh with a search for lower electronic states, and on the coarse mesh, in our DFT code, 2 runs (107 to 108 atoms): 1,028 to 1,082 s each on 16 vCPUs (AMD EPYC).", "single points in PBEsol, RPBE, optB86b-vdW, in our DFT code, 2 runs (107 to 108 atoms): 155 to 160 s each on 8 vCPUs (AMD EPYC).", "relaxations of a reference crystal or molecule in each functional, in our DFT code, 4 runs (1 to 2 atoms): 7 to 15 s each on 8 vCPUs (AMD EPYC).", "a search for forms and paths with the learned potential PET-MAD-S 1.6, which only proposes structures (107 atoms): 339 s on 8 vCPUs (AMD EPYC).", "a stretch of the search for the lowest path, which is many r²SCAN relaxations and elastic bands, in our DFT code (107 atoms): 26 s on one H100.", "r²SCAN single points at the full cutoff, on the fine mesh with a search for lower electronic states, and on the coarse mesh, in our DFT code, 3 runs (107 to 108 atoms): 35 to 49 s each on one H100.", "single points in PBEsol, RPBE, optB86b-vdW, in our DFT code, 2 runs (107 to 108 atoms): 10 to 15 s each on one H100.", "a search for single sites' forms with the learned potential PET-MAD-S 1.6, which only proposes structures, 2 runs (107 to 108 atoms): 55 to 131 s each on 4 vCPUs (AMD EPYC, Intel Xeon).", "r²SCAN relaxations of one site, in our DFT code, 2 runs (107 to 108 atoms): 48 to 71 s each on 8 vCPUs (AMD EPYC, AMD EPYC 9755)."]}